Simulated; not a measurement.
{"formula": "C8H14N2O7", "space_group": "P-1", "property": "relaxed structure and formation energy", "method": {"name": "r²SCAN+rVV10", "program": "dft", "known_error": "On molecular and organic crystals with hydrogen in our tests, none with a Hubbard U, it put 14 formation energies 0.1 eV per atom below their measured enthalpies, and made volumes 5% too small, on average. Its competing phases and elements may have used any of our builds. Put on one zero, their energies agreed within 0.13 meV per atom in nine of ten, but about one magnetic run in fifty ended in another state."}, "notes": ["The hull is built from a list of measured and predicted phases of these elements, in the same method. Most of those were relaxed by a learned potential and then loosely by DFT, which in a few left the potential's cell as it was.", "The formation energy leaves out zero-point energy, which matters with so much hydrogen, and in our tests those of compounds rich in N–H bonds lay 0.06 to 0.19 eV per atom below their measured enthalpies.", "The cohesive energy is relative to free atoms, and not to free molecules.", "An organic compound can lie far above the hull and still keep, since its bonds change only over high barriers.", "The groups are judged by their atoms' distances, and leave out bonds to metals.", "A label such as C1 counts that element's sites, in the structure's order.", "The formation energy is relative to graphite, H₂ molecules, O₂ molecules and N₂ molecules.", "Our list of phases has no other structure of this formula, so none was compared.", "In a crystal of molecules, the gap in r²SCAN+rVV10 was typically 35 to 45% narrower than by G₀W₀ in our tests."], "values": {"formation_energy_eV_per_atom": -0.599, "energy_above_hull_meV_per_atom": 153, "cohesive_energy_eV_per_atom": 4.6, "band_gap_eV": 4.66, "gap_is_direct": false, "least_direct_gap_eV": 4.68, "density_g_per_cm3": 1.62, "volume_Å3_per_atom": 8.26, "magnetic_order": "none", "covalent_groups_of_non_metals_per_formula_unit": {"C4H7N2": 1, "C4H5O6": 1, "H2O": 1}, "dimensions_of_bonding": 0, "is_polar": false, "nearest_neighbours_Å": {"H–O": 0.98, "H–N": 1.03, "C–H": 1.08, "C–O": 1.23, "C–C": 1.37}, "neighbours": {"C1": "3 H at 1.09 Å and 1 C at 1.48 Å", "C2 and C8": "1 H at 1.09 to 1.10 Å, 1 O at 1.41 Å and 2 C at 1.52 to 1.53 Å", "C3": "2 C at 1.37 and 1.48 Å and 1 N at 1.38 Å", "C4 and C7": "2 O at 1.23 to 1.30 Å (124 to 126° apart) and 1 C at 1.52 to 1.53 Å", "C5": "1 H at 1.08 Å and 2 N at 1.33 Å (N–C–N 108°)", "C6": "1 H at 1.08 Å, 1 C at 1.37 Å and 1 N at 1.37 Å (C–C–N 107°)", "H1, H3, H4, H7, H8, H10 and H13": "1 C at 1.08 to 1.10 Å", "H2 and H9": "1 O at 0.98 to 1.00 Å, facing 1 O at 1.64 to 1.70 Å (O–H···O 168 to 173°)", "H5": "1 N at 1.04 Å, facing 1 O at 1.72 Å (N–H···O 176°)", "H6": "1 O at 1.05 Å, facing 1 O at 1.44 Å (O–H···O 176°)", "H11": "1 N at 1.03 Å, facing 1 O at 1.76 Å (N–H···O 157°)", "H12 and H14": "1 O at 0.98 Å, facing 1 O at 1.80 to 1.89 Å (O–H···O 137 to 174°)", "O1, O2 and O7": "1 H at 0.98 to 1.05 Å and 1 C at 1.30 to 1.41 Å", "O3, O5 and O6": "1 C at 1.23 to 1.28 Å", "O4": "2 H at 0.98 Å (106° apart)", "N1 and N2": "1 H at 1.03 to 1.04 Å and 2 C at 1.33 to 1.38 Å (C–N–C 109 to 110°)"}, "lowest_mixture_of_other_formulas": [{"formula": "(NH4)4(CO3)(HCO3)2·H2O", "space_group": "Fmm2", "share_of_atoms": 0.597, "formation_energy_eV_per_atom": -0.915, "structure_is_from": "the Materials Project"}, {"formula": "C", "share_of_atoms": 0.21}, {"formula": "H2O", "space_group": "R-3", "share_of_atoms": 0.194, "formation_energy_eV_per_atom": -1.067, "structure_is_from": "the Materials Project"}], "energy_above_that_mixture_meV_per_atom": 153}, "structure": {"cell": {"a": 7.204, "b": 7.552, "c": 10.054, "alpha": 88.03, "beta": 71.32, "gamma": 81.2}, "sites": [["C", "2i", 0.1151, 0.1399, 0.3432], ["C", "2i", 0.1633, 0.1949, 0.8471], ["C", "2i", 0.1928, 0.3017, 0.3677], ["C", "2i", 0.2117, 0.3796, 0.8699], ["C", "2i", 0.2702, 0.5034, 0.4876], ["C", "2i", 0.2797, 0.4252, 0.2758], ["C", "2i", 0.3203, 0.8955, 0.7385], ["C", "2i", 0.3613, 0.0726, 0.7828], ["H", "2i", 0.0438, 0.8516, 0.6024], ["H", "2i", 0.0931, 0.7918, 0.1887], ["H", "2i", 0.0858, 0.1441, 0.9505], ["H", "2i", 0.14, 0.1228, 0.2314], ["H", "2i", 0.1326, 0.2921, 0.5938], ["H", "2i", 0.1728, 0.6328, 0.8239], ["H", "2i", 0.1904, 0.0198, 0.3786], ["H", "2i", 0.2882, 0.5779, 0.5711], ["H", "2i", 0.2911, 0.8023, -0.0116], ["H", "2i", 0.3081, 0.4362, 0.1641], ["H", "2i", 0.3954, 0.6584, 0.3196], ["H", "2i", 0.4392, 0.7326, 0.0696], ["H", "2i", 0.4364, 0.0463, 0.862], ["H", "2i", 0.4975, 0.105, 0.5793], ["O", "2i", 0.05, 0.1972, 0.7556], ["O", "2i", 0.1239, 0.5109, 0.8142], ["O", "2i", 0.2259, 0.805, 0.8404], ["O", "2i", 0.3136, 0.8094, 0.0795], ["O", "2i", 0.328, 0.3973, 0.9333], ["O", "2i", 0.3757, 0.853, 0.6124], ["O", "2i", 0.4814, 0.1613, 0.6691], ["N", "2i", 0.1885, 0.3549, 0.4989], ["N", "2i", 0.3257, 0.5483, 0.3532]], "relaxed_in": "r²SCAN+rVV10", "before_relaxation": {"source": "a measured one from the Crystallography Open Database", "space_group": "P-1", "cell": {"a": 7.376, "b": 7.624, "c": 10.211, "alpha": 88.86, "beta": 71.02, "gamma": 82.34}, "sites": [["C", "2i", 0.1187, 0.1399, 0.346], ["C", "2i", 0.1671, 0.1981, 0.8459], ["C", "2i", 0.1942, 0.3032, 0.3691], ["C", "2i", 0.2172, 0.3795, 0.8682], ["C", "2i", 0.2698, 0.5073, 0.4855], ["C", "2i", 0.276, 0.4251, 0.2794], ["C", "2i", 0.3166, 0.8985, 0.7392], ["C", "2i", 0.3566, 0.0749, 0.7824], ["H", "2i", 0.0197, 0.8506, 0.6017], ["H", "2i", 0.0611, 0.7931, 0.2012], ["H", "2i", 0.093, 0.1515, 0.9371], ["H", "2i", 0.1383, 0.1247, 0.247], ["H", "2i", 0.145, 0.3043, 0.5765], ["H", "2i", 0.1825, 0.602, 0.8169], ["H", "2i", 0.1877, 0.0375, 0.3773], ["H", "2i", 0.2854, 0.5721, 0.5588], ["H", "2i", 0.2908, 0.7934, 0.0059], ["H", "2i", 0.2974, 0.4244, 0.1825], ["H", "2i", 0.3784, 0.6438, 0.3189], ["H", "2i", 0.4145, 0.7332, 0.0745], ["H", "2i", 0.4224, 0.0533, 0.8539], ["H", "2i", 0.4934, 0.1071, 0.5945], ["O", "2i", 0.0572, 0.1989, 0.753], ["O", "2i", 0.1361, 0.5088, 0.8112], ["O", "2i", 0.2236, 0.8078, 0.8408], ["O", "2i", 0.3118, 0.8011, 0.0815], ["O", "2i", 0.3265, 0.3989, 0.9338], ["O", "2i", 0.3733, 0.8527, 0.6151], ["O", "2i", 0.4783, 0.1617, 0.6687], ["N", "2i", 0.1915, 0.3589, 0.4984], ["N", "2i", 0.3226, 0.5505, 0.3535]]}}, "measured": ["Measured at 120 K: a = 7.376 Å, b = 7.624 Å, c = 10.211 Å, α = 88.86°, β = 71.02° and γ = 82.34° (Crystal Structure Report Archive 105, 2008; COD 1520232). The relaxed volume is 4.8% smaller. In the measured cell, the relaxed fractional coordinates put every atom but H within 0.09 Å of its measured place, and every H within 0.25 Å. A measured place of H is often rough, above all where it was found with X-rays, which hardly see H and put it too near the atom that it is bonded to."], "notes_on_the_results": {"notes": ["DFT reaches this structure both by itself and after a learned potential has taken the relaxation's first steps. No distortion of lower symmetry was looked for, except any that an order of spins or orbitals brings, so the crystal may be unstable against one.", "The strongest bonds, judged by their lengths, form separate C₄H₅O₆, C₄H₇N₂ and H₂O groups, and the shortest contact between those is H–O at 1.44 Å. That joins two of one kind of part, and not parts of different kinds. Between atoms other than H it is O–O at 2.49 Å.", "No moments survive from a start with parallel spins.", "The band gap is indirect, from the zone-boundary point k = (0.5, 0, 0) to a point near k = (0.17, 0.51, 0.07). The least direct gap lies at the zone-boundary point k = (0.5, 0, 0). Here k is in the reciprocal axes of the conventional cell."]}, "run_times": {"relaxation_and_ground_state": ["The learned potential PET-MAD, first guess at the structure, which DFT may not use (62 atoms): 27 s on 4 vCPUs (Intel Xeon).", "r²SCAN+rVV10 single point, 2 runs (62 atoms, 18 k-points, spin-polarised): 14 to 22 s each on 16 vCPUs (Intel Xeon).", "r²SCAN+rVV10 relaxation, 4 runs (62 atoms): from 17 s (12 k-points, 12 steps) to 56 s (80 k-points, 2 steps) on 16 vCPUs, summing to 2.1 min.", "r²SCAN+rVV10 single point with band energies, 3 runs (62 atoms, 18 k-points): from 9 s (bands at 30 k-points) to 23 s (bands at 38 k-points) on 16 vCPUs, summing to 53 s.", "Together these used 60 vCPU-minutes."]}}